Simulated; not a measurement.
{"formula": "GaN", "space_group": "F-43m", "property": "the optical frequencies, with the atoms that move in each", "method": {"name": "lattice dynamics at Γ, starting from the crystal as relaxed in r²SCAN+rVV10", "program": "our DFT code", "run_in": "r²SCAN+rVV10", "as_run": ["Our DFT code calculated the vibrations at Γ from displacements in r²SCAN+rVV10, for the relaxed crystal."], "in_general": "The harmonic frequencies at the zone centre of the primitive cell are calculated in the ground state's own method and magnetic order, for a metal or an insulator. They leave out the longitudinal shift, anharmonicity and the rest of the zone, so they can't show that a crystal is stable. Against 15 or more crystals' measurements, r²SCAN's and HSE06's highest frequency was typically 2 or 3% off, more if soft. Our DFT code gives the force constants, or VASP the forces on displaced atoms, from which our own scripts take them. The scripts impose the crystal's symmetry and the acoustic sum rule, and find the modes."}, "notes": ["Our DFT code calculated the vibrations at Γ from displacements in r²SCAN+rVV10, for the relaxed crystal."], "structure": {"cell": {"a": 4.488}, "sites": [["Ga", "4a", 0, 0, 0], ["N", "4c", 0.25, 0.25, 0.25]], "relaxed_in": "r²SCAN+rVV10", "starting_structure": "a calculated one from the Open Quantum Materials Database"}, "values": {"lowest_optical_vibration_at_Γ_in_cm⁻¹": 552, "highest_vibration_at_Γ_without_the_longitudinal_shift_in_cm⁻¹": 552}, "notes_on_the_results": {"notes": ["Optical vibrations at Γ in cm⁻¹: 552 (×3). Its kinetic energy is 83% N and 17% Ga. In a polar crystal these are the transverse frequencies.", "Each element's frequency in cm⁻¹, if one of its atoms moved in every primitive cell, all in step, with the other atoms held, as a root mean square over sites and directions: Ga 226 and N 503. That leaves out the forces between an atom and its own copies, the nearest 3.2 Å away, so an atom that moved alone could be far faster. The root mean square of all the frequencies at Γ, with the three acoustic ones as zero, is 390 cm⁻¹."]}, "run_times": {"this_calculation": ["Our DFT code, r²SCAN+rVV10 finite-difference Γ-point phonons with their ground state (2 atoms, 9×9×9 k-mesh): 13 s on 4 vCPUs (AMD EPYC)."]}}